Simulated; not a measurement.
{"formula": "Zr3Zn2Ga", "space_group": "Cmmm", "property": "electric field gradients and quadrupole couplings", "method": {"name": "r²SCAN", "program": "dft", "known_error": "In our tests on 74 crystals, 83 quadrupole couplings of various elements lay typically 10% from the measured ones, and within 25% four times in five, though small ones can be far off."}, "notes": ["The gradients are for atoms at rest. Vzz is the tensor's principal value of largest size. A coupling is the size of eQVzz/h, for the isotope's tabulated quadrupole moment Q (Stone, IAEA, INDC(NDS)-0833, 2021). A site's number counts its element's sites in the structure's order."], "caution": "Some of these results are doubtful; see the notes after them.", "structure": {"cell": {"a": 4.391, "b": 13.213, "c": 3.814}, "sites": [["Zr", "2a", 0, 0, 0], ["Zr", "4i", 0, 0.3341, 0], ["Zn", "4j", 0, 0.1705, 0.5], ["Ga", "2c", 0.5, 0, 0.5]], "relaxed_in": "r²SCAN", "starting_structure": "a calculated one from the Alexandria database"}, "values": {"sites": {"Zr1": {"Vzz_1e21_V_per_m2": 2.61, "asymmetry": 0.1, "isotope": "91Zr", "quadrupole_coupling_size_MHz": 11.1, "highest_NQR_line_MHz": 3.33}, "Zr2": {"Vzz_1e21_V_per_m2": 2.79, "asymmetry": 0.01, "isotope": "91Zr", "quadrupole_coupling_size_MHz": 11.9, "highest_NQR_line_MHz": 3.57}, "Zn": {"Vzz_1e21_V_per_m2": -2.87, "asymmetry": 0.02, "isotope": "67Zn", "quadrupole_coupling_size_MHz": 8.46, "highest_NQR_line_MHz": 2.54}, "Ga": {"Vzz_1e21_V_per_m2": -4.79, "asymmetry": 0.05, "Vzz_axis": "along c", "isotope": "69Ga", "quadrupole_coupling_size_MHz": 19.8, "highest_NQR_line_MHz": 9.91}}}, "ground_state": {"method": "r²SCAN", "program": "dft", "energy_above_hull_meV_per_atom": 58, "magnetic_order": "none"}, "notes_on_the_results": {"notes": ["By Löwdin's projections, Ga's p orbital along the axis of Vzz holds 0.91 electrons, and the two across it 0.96 each on average. These counts move charge from anions to cations, so they compare only between sites with like neighbours, and to about 0.03 electron. In our tests an imbalance of under 0.2 electron followed the gradient poorly.", "At Zr1, Zr2 and Zn, a coarser mesh of k-points may change the gradient by up to a quarter, or by 0.04 × 10²¹ V/m² where it is small."]}, "run_times": {"this_property": ["r²SCAN single point with electric field gradients (6 atoms, 3,600 k-points): 15 s on 16 vCPUs (AMD EPYC).", "r²SCAN single point with electric field gradients (6 atoms, 1,728 k-points): 29 s on 4 vCPUs (AMD EPYC).", "r²SCAN single point (6 atoms, 768 k-points): 24 s on 4 vCPUs (AMD EPYC).", "Together these used 7.5 vCPU-minutes."]}}